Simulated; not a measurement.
{"formula": "V3O3(PO4)", "space_group": "R3m", "property": "lattice thermal conductivity", "of": {"temperature_K": 300}, "method": {"name": "harmonic phonons by finite displacements in r²SCAN+U", "program": "Our DFT code for the forces and phonopy 4.13 for the interpolation, with our own scripts for the force constants and sums", "known_error": "In our tests of r²SCAN, 11 of 136 crystals with a measured structure had an imaginary mode, and in 7 crystals whose lowest mode was at 20i to 73i cm⁻¹, VASP's lay within 9 cm⁻¹ of it."}, "notes": ["The remaining notes are on the crystal's structure and ground state.", "In our tests on oxides, the gap in r²SCAN with a U missed measured ones by 0.5 eV on average, and was about as often too wide as too narrow.", "r²SCAN+U can choose the wrong magnetic order, or give one to a crystal that really has none."], "caution": "Some of these results are doubtful; see the notes after them.", "values": {"conductivity_W_per_m_K": null}, "structure": {"cell": {"a": 8.012, "c": 6.942}, "sites": [["V", "9b", 0.1278, 0.8722, 0], ["P", "3a", 0, 0, 0.5945], ["O", "3a", 0, 0, 0.8233], ["O", "9b", 0.2098, 0.7902, 0.7733], ["O", "9b", 0.2278, 0.7722, 0.2019]], "relaxed_in": "r²SCAN+U (U = 1 eV on V)", "starting_structure": "a calculated one from the Open Quantum Materials Database"}, "ground_state": {"method": "r²SCAN+U", "program": "our DFT code", "energy_above_hull_meV_per_atom": 20, "magnetic_order": "ferromagnetic"}, "notes_on_the_results": {"notes": ["No conductivity was calculated, since the Boltzmann equation needs every phonon to be real.", "There are imaginary modes at 1 of the 4 wavevectors that were calculated. The lowest calculated mode is 60i cm⁻¹ at Γ. It has 78% of its kinetic energy on O and 22% on V, and moves the atoms mostly perpendicular to c. O moves furthest. So the crystal would distort at 0 K, unless zero-point motion prevents it. Heat can make such a structure stable, which harmonic phonons can't show."]}, "run_times": {"this_property": ["Our DFT code, r²SCAN+U single point (11 atoms, 6×6×6 k-mesh, spin-polarised): 19 s on 4 vCPUs (AMD EPYC).", "Our DFT code, r²SCAN+U single point, 62 runs (spin-polarised): from 17 s (11 atoms, 6×6×6 k-mesh) to 69 s (22 atoms, 108 k-points) on 16 vCPUs, summing to 36 min.", "Our DFT code, PBEsol+U single point, 5 runs (11 atoms, spin-polarised): from 7 s (54 k-points, light settings) to 28 s (100 k-points) on 4 vCPUs, summing to 65 s.", "Our DFT code, PBEsol+U search for the lowest filling of the orbitals, 2 runs (11 atoms, 3×3×3 k-mesh, spin-polarised, light settings): 3 to 4 s each on 4 vCPUs (Intel Xeon 6975P-C).", "Our DFT code, PBEsol+U relaxation (11 atoms, 100 k-points, spin-polarised, 5 steps): 15 s on 4 vCPUs (Intel Xeon 6975P-C).", "Our DFT code, PBEsol+U single point with band energies, 3 runs (11 atoms, 7×7×7 k-mesh, spin-polarised): from 6 s (bands at 4 k-points) to 9 s (bands at 6 k-points) on 16 vCPUs, summing to 23 s.", "Our DFT code, PBEsol+U single point with band energies (11 atoms, 7×7×7 k-mesh, bands at 37 k-points, spin-polarised): 13 s on 4 vCPUs (Intel Xeon 6975P-C).", "Our DFT code, PBEsol+U DFPT permittivity and Born charges with their ground state (11 atoms, 176 k-points, 288-point k-mesh for the field's response in a reduced basis, 864-point k-mesh for the sum of the electric susceptibility, spin-polarised): 3.4 min on 16 vCPUs (Intel Xeon).", "phonopy, phonon spectrum and thermal properties from given force constants (11 atoms): 2 s on 4 vCPUs (AMD EPYC).", "phonopy, phonon density of states from given force constants (11 atoms): 2 s on 4 vCPUs (AMD EPYC).", "Together these used 11 vCPU-hours."]}}